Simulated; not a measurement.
{"formula": "C9H5FN2O3", "space_group": "P2_1/c", "property": "Bader charges", "method": {"name": "r²SCAN+rVV10, with Bader's analysis of the density", "program": "our DFT code", "known_error": "In our tests on over 100 crystals, our DFT code's and VASP's mean charges of an element differed by 0.01 e in the median, and by about 0.3 e at most, in perchlorates, where our DFT code's match a calculation with all the electrons."}, "notes": ["Sites are numbered by element in the order of the structure's list, and are given only where an element's atoms differ by 0.05 e or more.", "A Bader charge is not an oxidation state: in a salt it's usually smaller, and in an alloy it also counts how the atoms share the space.", "Our own script averages the atoms' charges, and gives any maximum of the density on a bond between two like atoms of a non-metal or metalloid to those atoms.", "The remaining notes are on the crystal's structure and ground state.", "In a crystal of molecules, the gap in r²SCAN+rVV10 was typically 35 to 45% narrower than by G₀W₀ in our tests."], "caution": "The crystal's structure or ground state is in some doubt; see the notes after the results.", "values": {"mean_charges_e": {"C": 0.24, "H": 0.11, "O": -0.59, "N": -0.12, "F": -0.69}, "charges_of_unlike_sites_e": {"C1": 0.02, "C2": -0.03, "C3": 0.49, "C4": -0.02, "C5": 0.05, "C6": -0.01, "C7": 0.63, "C8": 0.4, "C9": 0.6, "H1": 0.1, "H2": 0.07, "H3": 0.09, "H4": 0.09, "H5": 0.21, "O1": -0.78, "O2": -0.48, "O3": -0.5, "N1": -0.56, "N2": 0.32}, "mean_basin_volumes_Å3": {"C": 9.7, "H": 5.9, "O": 14.9, "N": 11.2, "F": 15.0}}, "structure": {"cell": {"a": 10.436, "b": 6.908, "c": 11.93, "beta": 110.02}, "sites": [["C", "4e", 0.0436, 0.2094, 0.4095], ["C", "4e", 0.0669, 0.0517, 0.3468], ["C", "4e", 0.1218, 0.2277, 0.5283], ["C", "4e", 0.1656, 0.5854, 0.9033], ["C", "4e", 0.2208, 0.0931, 0.5881], ["C", "4e", 0.241, 0.566, 0.0238], ["C", "4e", 0.2889, 0.1082, 0.7173], ["C", "4e", 0.3572, 0.2356, 0.2921], ["C", "4e", 0.3947, 0.1952, 0.9059], ["H", "4e", -0.0368, 0.1873, 0.8693], ["H", "4e", 0.0052, 0.0357, 0.2537], ["H", "4e", 0.1838, 0.7076, 0.854], ["H", "4e", 0.3153, 0.6749, 0.0696], ["H", "4e", 0.4493, 0.2419, 0.4919], ["O", "4e", 0.354, 0.0139, 0.9028], ["O", "4e", 0.373, 0.0203, 0.1535], ["O", "4e", 0.4514, 0.5622, 0.8406], ["N", "4e", 0.286, 0.5424, 0.2831], ["N", "4e", 0.3953, 0.0526, 0.2597], ["F", "4e", 0.0968, 0.1244, 0.0913]], "relaxed_in": "r²SCAN+rVV10", "starting_structure": "a measured one from the Crystallography Open Database"}, "ground_state": {"method": "r²SCAN+rVV10", "program": "our DFT code", "energy_above_hull_meV_per_atom": 523, "magnetic_order": "none"}, "notes_on_the_results": {"notes": ["The remaining notes are on the crystal's structure and ground state.", "Its volume ends 6% smaller and its cell's a ends 6% shorter than in the measured structure from which it began. The calculation leaves out thermal and zero-point expansion."]}, "run_times": {"this_property": ["Our DFT code, r²SCAN+rVV10 single point with Bader charges (80 atoms, 48 k-points): 59 s on 16 vCPUs (Intel Xeon)."]}}